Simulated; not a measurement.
{"formula": "UO2", "space_group": "Fm-3m", "property": "relaxed structure and ground state", "method": {"name": "vdW-DF2", "program": "VASP 6.6.1", "in_general": "The crystal is relaxed with density functional theory in VASP, a plane-wave PAW code, using vdW-DF2, a nonlocal van der Waals functional, with spin. DFT starts from a learned potential's guess (PET-MAD or PET-OMat) where that lies near the starting structure, and from the starting structure too where the guess goes far. A few collinear magnetic orders are tried wherever a moment survives, and the relaxation keeps the starting symmetry unless such an order lowers it. All this is at 0 K, for perfectly ordered crystals, without zero-point energy, spin–orbit coupling or a Hubbard U. VASP gives the energies, forces and stresses, and our own optimiser moves the atoms and the cell, with the stress corrected for the finite cutoff.", "caveats": ["The moments on uranium are the spins alone, without the orbital moment, which opposes the spin and is usually as large or larger. The real moments on uranium, and their order, may be quite different, or they may vanish.", "A partly filled f shell can have several states, which VASP didn't search, so this one may not be the lowest. We haven't tested this functional against measurements on such crystals.", "The ground state's runs didn't search the filling of the open d or f shell, so a state of lower energy, perhaps with a gap, may have been missed."]}, "notes": ["The moments on uranium are the spins alone, without the orbital moment, which opposes the spin and is usually as large or larger. The real moments on uranium, and their order, may be quite different, or they may vanish.", "Uranium has no stable isotope, so this crystal is radioactive.", "A partly filled f shell can have several states, which VASP didn't search, so this one may not be the lowest. We haven't tested this functional against measurements on such crystals."], "caution": "Some of these results are doubtful; see the notes after them.", "values": {"volume_Å3_per_atom": 14.53, "density_g_per_cm3": 10.29, "formation_energy_eV_per_atom": -3.853, "band_gap_eV": 0.0, "magnetic_order": "antiferromagnetic", "net_spin_moment_μB_per_formula_unit": 0.0, "largest_atomic_spin_moment_μB": 1.71}, "structure": {"cell": {"a": 5.587}, "sites": [["U", "4a", 0, 0, 0], ["O", "8c", 0.25, 0.25, 0.25]], "relaxed_in": "vdW-DF2", "starting_structure": "a measured one from the Crystallography Open Database", "before_relaxation": {"space_group": "Fm-3m", "cell": {"a": 5.468}, "sites": [["U", "4a", 0, 0, 0], ["O", "8c", 0.25, 0.25, 0.25]]}}, "measured": ["Measured at an unlisted temperature: a = 5.468 Å (Wyckoff, Crystal Structures, volume 1, 1963; COD 9009049). The relaxed volume is 6.7% larger."], "notes_on_the_results": {"notes": ["Relaxed UO₂: space group Fm-3m, 3 atoms in the primitive cell, 14.53 Å³ per atom, 10.29 g/cm³", "Neighbours: U has 8 O at 2.42 Å [UO₈ cube]. O has 4 U at 2.42 Å. The shortest U–U distance is 3.95 Å.", "Formation energy: −3.853 eV per atom, from α-U (space group Cmcm) and O₂ molecules.", "Magnetism: antiferromagnetic, with no net moment. Spins are opposed in 2/3 of the U–U pairs at 3.95 Å and in 1/3 at 5.59 Å. The moments within atomic spheres, whose radii are about 0.4 of each atom's shortest bond and so grow with it, are U ±1.71 μB.", "This is the lowest state found from 14 collinear starts. On the structure relaxed from parallel spins, rougher runs with fewer k-points give the states these energies in meV per U, by the share of U–U pairs that are opposed: this order (2/3 at 3.93 Å and 1/3 at 5.55 Å), −40; 1/3 at 3.93 Å and 1/3 at 5.55 Å, −6.5; parallel, 0; 2/3 at 3.93 Å and none at 5.55 Å, +8.8. With each relaxed and with the full k-points, this state lies 52 meV per U below parallel spins. The list leaves out further states, from +86 up.", "The fillings of the 5f orbitals in these states weren't compared, so some of the difference between them may not be a coupling of the spins. A test from parallel spins can end in the filling that they have here, and so can't rule that out.", "This order strains the crystal by up to 0.5%, which is averaged out in the structure above.", "Band gap (vdW-DF2): none, or under 0.05 eV, as the valence and conduction bands touch or nearly do. They are at most 0.01 eV apart, and the search goes no further. The density of states at the Fermi level, averaged over about 0.1 eV, is 0.80 per eV per atom. But vdW-DF2 puts the filled 5f levels of uranium too high and the empty ones too low, which can close a gap. Such salts are usually insulators, so the real crystal may well have a gap."], "on_the_method": {"caveats": ["The density of states at the Fermi level, averaged over about 0.1 eV, is 0.80 per eV per atom. But vdW-DF2 puts the filled 5f levels of uranium too high and the empty ones too low, which can close a gap. Such salts are usually insulators, so the real crystal may well have a gap."]}}, "run_times": {"this_calculation": ["VASP, vdW-DF2 single point, 24 runs: from 13 s (3 atoms, 7×7×7 k-mesh, light settings) to 37 min (12 atoms, 128 k-points, spin-polarised, light settings) on 16 vCPUs, summing to 71 min.", "The learned potential PET-OMat, finite-difference Hessian to precondition DFT's relaxation, 4 runs: from 9 s (12 atoms) to 10 s (3 atoms) on 4 vCPUs (AMD EPYC), summing to 38 s.", "VASP, vdW-DF2 relaxation, 4 runs (spin-polarised): from 69 s (3 atoms, 8×8×8 k-mesh, 3 steps) to 6.3 min (12 atoms, 147 k-points, 4 steps) on 16 vCPUs, summing to 12 min.", "VASP, vdW-DF2 single point with band energies (12 atoms, 245 k-points, bands at 72 k-points, spin-polarised): 5.4 min on 16 vCPUs (Intel Xeon).", "Together these used 24 vCPU-hours."]}}